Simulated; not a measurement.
{"formula": "CaAu4Zn6", "space_group": "P-6m2", "property": "relaxed structure and formation energy", "method": {"name": "r²SCAN", "program": "our DFT code", "known_error": "On alloys and other crystals with few anions or none in our tests, it missed measured formation enthalpies by 0.05 eV per atom and volumes by 1.5% on average. Its competing phases and elements may have used any of our builds. Put on one zero, their energies agreed within 0.13 meV per atom in nine of ten, but about one magnetic run in fifty ended in another state."}, "notes": ["A learned potential took the relaxation's first steps, and DFT finished it. No distortion of lower symmetry was looked for, except any that an order of spins or orbitals brings, so the crystal may be unstable against one.", "The values with spin–orbit coupling rest on a further run, with no atom moved. All the others leave it out. In our tests on six compounds, our DFT code and VASP differed by 0.01 eV per atom on average in the coupling's effect on the formation energy.", "The hull is built from a list of measured and predicted phases of these elements, in the same method. Most of those were relaxed by a learned potential and then loosely by DFT, which in a few left the potential's cell as it was.", "In our tests the cohesive energies of 22 transition metals missed by 0.4 eV per atom on average, and a compound carries its elements' errors in proportion.", "The states at the Fermi level are averaged over about 0.1 eV.", "A label such as Au1 counts that element's sites, in the structure's order.", "The formation energy is relative to fcc Ca, fcc Au and hcp Zn.", "Our list of phases has no other structure of this formula, so none was compared."], "structure": {"cell": {"a": 7.37, "c": 4.152}, "sites": [["Ca", "1a", 0, 0, 0], ["Au", "1c", "1/3", "2/3", 0], ["Au", "3k", 0.803, 0.197, 0.5], ["Zn", "3j", 0.5381, 0.4619, 0], ["Zn", "3k", 0.2044, 0.7956, 0.5]], "relaxed_in": "r²SCAN", "before_relaxation": {"source": "a calculated one from the Alexandria database", "space_group": "P-6m2", "cell": {"a": 7.544, "c": 4.126}, "sites": [["Ca", "1a", 0, 0, 0], ["Au", "1c", "1/3", "2/3", 0], ["Au", "3k", 0.8039, 0.1961, 0.5], ["Zn", "3j", 0.5367, 0.4633, 0], ["Zn", "3k", 0.2022, 0.7978, 0.5]]}}, "values": {"formation_energy_eV_per_atom": -0.363, "energy_above_hull_meV_per_atom": 4, "cohesive_energy_eV_per_atom": 2.6, "band_gap_eV": 0.0, "states_at_fermi_level_per_eV_per_atom": 0.34, "unenhanced_sommerfeld_coefficient_mJ_per_K2_per_mol_of_atoms": 0.79, "density_g_per_cm3": 10.38, "volume_Å3_per_atom": 17.75, "magnetic_order": "none", "formation_energy_with_spin_orbit_eV_per_atom": -0.379, "band_gap_with_spin_orbit_eV": 0.0, "states_at_fermi_level_with_spin_orbit_per_eV_per_atom": 0.33, "dimensions_of_bonding": 3, "is_polar": false, "nearest_neighbours_Å": {"Au–Zn": 2.56, "Ca–Au": 3.26}, "neighbours": {"Ca": "6 Au at 3.26 Å and 12 Zn (6 at 3.33 and 6 at 3.72 Å)", "Au1": "9 Zn (3 at 2.61 and 6 at 2.65 Å)", "Au2": "6 Zn (2 at 2.56 and 4 at 2.68 Å), 2 Au at 3.02 Å and 2 Ca at 3.26 Å", "Zn1": "5 Au (1 at 2.61 and 4 at 2.68 Å), 6 Zn (2 at 2.84 and 4 at 3.09 Å) and 2 Ca at 3.72 Å", "Zn2": "4 Au (2 at 2.56 and 2 at 2.65 Å), 6 Zn (2 at 2.85 and 4 at 3.09 Å) and 2 Ca at 3.33 Å"}, "lowest_mixture_of_other_formulas": [{"formula": "CaAu4Zn9", "space_group": "I4/mcm", "share_of_atoms": 0.636, "formation_energy_eV_per_atom": -0.314, "structure_is_by_analogy": true}, {"formula": "CaAu6Zn6", "space_group": "Immm", "share_of_atoms": 0.197, "formation_energy_eV_per_atom": -0.368, "structure_is_from": "OQMD"}, {"formula": "Ca2Au6Zn3", "space_group": "R-3c", "share_of_atoms": 0.167, "formation_energy_eV_per_atom": -0.567, "structure_is_by_analogy": true}], "energy_above_that_mixture_meV_per_atom": 4}, "notes_on_the_results": {"notes": ["The relaxed crystal is itself among the listed phases, one from Alexandria.", "No lower state came from starting with parallel spins."]}, "run_times": {"relaxation_and_ground_state": ["The learned potential PET-MAD, first guess at the structure, which DFT may not use (11 atoms): 13 s on 4 vCPUs (AMD EPYC).", "Our DFT code, r²SCAN single point, 5 runs (11 atoms): from 13 s (225 k-points, light settings) to 27 s (588 k-points) on 4 vCPUs (AMD EPYC), summing to 97 s.", "Our DFT code, r²SCAN relaxation, 2 runs (11 atoms): 12 s (225 k-points, 6 steps) and 12 s (588 k-points, 4 steps) on 16 vCPUs (AMD EPYC).", "Our DFT code, r²SCAN single point with band energies (11 atoms, 270 k-points, bands at 120 k-points): 19 s on 16 vCPUs (AMD EPYC).", "Our DFT code, r²SCAN single point with density of states (11 atoms, 112 k-points, 896-point k-mesh for the density of states): 33 s on 4 vCPUs (AMD EPYC).", "Our DFT code, r²SCAN+SOC single point with density of states (11 atoms, 112 k-points, 896-point k-mesh for the density of states): 35 s on 16 vCPUs (AMD EPYC).", "Together these used 30 vCPU-minutes."]}}